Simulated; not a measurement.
{"title": "A matched pair for the selective deposition of Mo: Mo(CO)₆, with triazole as the inhibitor, on W(110) and on Si₃N₄", "precursor": "Mo(CO)₆ [hexacarbonylmolybdenum]", "inhibitor": "triazole [1,2,4-triazole]", "co-reactant": "H₂ [hydrogen]", "series": ["Selective deposition: each precursor, after triazole [1,2,4-triazole], on two surfaces. The first is bare W(110), and the second is amorphous Si₃N₄ with 4.3 NH₂ and 4.3 NH per nm²", "Selective deposition: Mo(CO)₆ [hexacarbonylmolybdenum], after each inhibitor, on two surfaces. The first is bare W(110), and the second is amorphous Si₃N₄ with 4.3 NH₂ and 4.3 NH per nm²"], "method": "Plane-wave PAW DFT, on periodic slabs. Learned potentials quenched any glass and proposed the poses and paths, and r²SCAN+rVV10 refined the lowest, so it gives the structures, bond lengths and charges. The other functionals' energies are single points on those structures, with hybrids only where the slab has a gap. A lower pose or path may exist, and only a few sorts of first reaction were searched. On a layer those were up to three sorts at what is left of the surface, and one attack on the inhibitor.", "known_errors": "Such calculations failed our test of whether they predict a measured selectivity. A kinetic rule, which we fixed beforehand, turned their energies into a call of growth on one surface, on the other, or with no selectivity. It was right for 22 of 50 published cases (44%), where always saying “no selectivity” is right for 25. Of the 25 selective cases it got 6 and had 3 backwards, and it called 9 of the other 25 selective. Where all the functionals agreed it was right for 19 of 38. On 24 further cases it got 11, as does that same guess. This tests the slabs, the energies and that rule together, and says nothing of any one energy's accuracy. The simpler comparisons of rates that are given here weren't tested themselves, and neither they nor the methods' agreement should be read as a forecast of whether or where a film grows. Each surface is one small, ideal patch, which is taken to stay as it is. A rate is that of the most reactive site that was found, however scarce, so a face with few such sites can seem as reactive as one with many. Steps, grain boundaries, dirt, later reactions, the precursor's decomposition in the gas and the growth of nuclei are left out, so a ratio of first steps' rates isn't a film's selectivity. This method's transition states missed our check against measurements: r²SCAN+rVV10 put 18 of 19, mostly of small molecules on silicon and metals, lower against the gas than experiments do, and was off by 0.38 eV on average (76% of their mean size, or 3.7 decades in a rate at 250 °C), and rev-vdW-DF2 by 0.30 eV (59%). A second check judged r²SCAN+rVV10's mean errors by pass marks that we fixed beforehand. Its measurements are mostly of small molecules, and its desorptions mostly of weakly bound ones, near 200 K. The 55 free-energy barriers to desorption from metals were 22% off, mostly too high, which passes, but is no better than guessing one value for all (rev-vdW-DF2 was 30% off, mostly too low, and misses). Without Au and Ag r²SCAN+rVV10's error is 32%, which would miss. The 31 on bare oxides and graphite were 18% off, which passes (rev-vdW-DF2 was 29% off, and misses). The 20 prefactors of desorption were 1.5 decades off, mostly too high, which only just passes, but is no better than guessing one value for all. The 16 free-energy barriers to a first reaction on metals were 26% off, mostly too low, which misses (rev-vdW-DF2 was 26% off, mostly too low, and misses). The 14 free-energy barriers to a layer's decomposition on metals were 51% off, mostly too high, which misses, and is no better than guessing one value for all (rev-vdW-DF2 was 50% off, and misses). The worst was four times too high, in a perfect layer that left its fragments no free site, and 3 more layers gave no value. The 10 chances that a precursor reacts at a collision were 4.2 decades off, too high in 8, which misses, and is no better than guessing one value for all (rev-vdW-DF2 was 4.0 decades off, too high in 8, and misses). About half of those references are our estimates from the dose that saturates a face, whereas the calculation is for its best site. The 12 chances that H₂ or CH₄ reacts at a collision with a metal were 1.6 decades off, too high in 12, which passes (rev-vdW-DF2 was 1.0 decades off, too high in 10, and passes). The 43 full layers' densities were 27% off, which misses. On metals the outcome was right for 42 of 43 molecules that react on heating, and 18 of 27 that leave whole, which misses. Another 5 of its slowest cases hadn't ended. No rate was checked for a precursor of Mo, Ru or Hf, on a native oxide, or for any precursor on a layer. The Si₃N₄ slab isn't in its lowest form. The values here count from the slab as it was prepared, unless they say otherwise.", "definitions": "Energies are electronic ones, in eV, with no zero-point term. A binding energy, a top and a reaction energy count from the surface and the molecule apart, and are negative where they lie lower. A reaction's top is its highest saddle, or what stands in for one, and its products may lie higher still. Its barrier is that top above the whole molecule's bound state, as it's given. No barrier was searched between that state and the gas or a path's start, so the desorption barrier is taken as the binding's size. A reaction's values are those of the site where its path was followed, and its product may lie lower at another. A table of the fastest reaction's rates takes each method's own fastest at each temperature. But on a layer each reaction's way in from the gas was followed too, and gives the top where it's the harder step. A layer's loss counts from the intact layer, with any co-reactant apart. It's that of one of the better-held molecules, so a weaker one may go sooner, and the last ones later. A method that has no value for it is given r²SCAN+rVV10's in the fates. Those and the uptakes are a freshly dosed layer's, before any co-reactant. A star marks what is bound to the surface, and ·H a molecule or ligand that has taken up a hydrogen.", "rates": {"about": "Rates are by transition-state theory, from each named method's energies on r²SCAN+rVV10's structures, with a value for each temperature. The spread is the range of the methods' logarithms. rev-vdW-DF2 and optB88-vdW are close kin, so their agreement shows little. Gases are ideal, with their translation, rigid rotation, symmetry number and spin. Calculated vibrations are r²SCAN+rVV10's harmonic ones, of the whole molecule and of the surface's light atoms that it engages. A small imaginary one counts as real, and any under 50 cm⁻¹ is raised to that. Estimated vibrations come from a rule of ours, which turns a gas's rigid motions into soft vibrations and is fitted to calculated ones, so their prefactors are only typical ones. On 919 calculated states, most of them outside that fit, it misses the free energy's thermal part by 12% on average (about 13-fold in a rate at 280 °C), and by far more with bulky ligands, so it's shifted to match a like calculated state where there is one. For a bulky precursor that is bonded or reacting on an insulator's layer, that shift instead comes from fits of ours to how tightly its structure is held, made on about 4,000 calculated states. With each face left out in turn, they miss those states' thermal part by 5% on average (about threefold in a rate at 250 °C). They're less sure in the most crowded states, and at a top that is no saddle. On a conductor's layer the same fits are used, and are less sure, since they were made on insulators. They're corrected there by half of their mean miss on the clean face, for that precursor or else for others. Every site is taken to cover 0.2 nm², to match the calculated one, to ignore its neighbours and to trap each molecule that strikes it while it's empty. Desorption follows from that by detailed balance. “At once” marks a constant over kT/h, about 10¹³ s⁻¹, where this theory fails and no spread is given. A reaction's rate is how fast an unreacted site is converted for good, if that were its only reaction. A product can fall back until its by-product leaves, or until a further step uses it up, which is assumed to take a second. Only the time that a site spends unreacted is counted, so a rate can exceed that step's. A reaction with no barrier, whose product lies below the bound molecule, is taken straight from the gas, with no wait as that molecule, so its rate is an upper limit. A layer's group that leaves as a molecule counts as lost only once it's in the gas. An H atom that splits off an arriving molecule on a metal is assumed not to return. The rate includes the wait for a molecule, so it can't exceed the collisions, and methods that all reach that limit may still differ on the barrier. Tunnelling, other conformers and a weakly bound molecule's free gliding are left out, so the spread isn't the whole error. These are single steps on an ideal face, and not rates of growth.", "celsius": [150, 250, 350], "pressures_Pa": {"precursor": 10, "inhibitor": 100, "co-reactant": 100}}, "surfaces": {"W(110)": {"is": "bare W(110)", "work_function_eV": {"r²SCAN+rVV10": 4.99}}, "Si₃N₄": {"is": "amorphous Si₃N₄ with 4.3 NH₂ and 4.3 NH per nm²", "note": "This is one patch of 1.2 nm² of one glass, whose sites differ from each other and from other patches'. Its top has tetrahedra that share an edge, which may be unusually reactive.", "slab's_band_edges_from_the_vacuum_eV": {"r²SCAN+rVV10": {"highest_filled": -4.53, "lowest_empty": -0.76}, "HSE06-D3(BJ)": {"highest_filled": -5.15, "lowest_empty": -0.75}}}}, "precursor_on_the_clean_surfaces": {"W(110)": {"cell": "1.13 nm², 64 atoms before the gas, 3×3 k-points and 540 eV", "doubts": ["Some of these results are doubtful; see the notes after them."], "whole_molecule": {"held_by": "8 bonds between its C and the face's W, 4 bonds between its Mo and the face's W and 4 bonds between its O and the face's W", "shortest_distances_Å": {"its C to the face's W": 2.01, "its Mo to the face's W": 2.74, "its O to the face's W": 2.05}, "its_most_stretched_bond": "Mo–C, by 27%", "bader_charge_of_the_bound_molecule_e": -3.26, "binding_energy_eV": {"r²SCAN+rVV10": -5.52, "rev-vdW-DF2": -4.76, "optB88-vdW": -4.43, "spread": "1.09 eV (20%)"}, "vibrations": "calculated", "desorption": {"log10_prefactor_per_second_at_250_C": 19.9, "log10_rate_constant_per_second": {"r²SCAN+rVV10": [-46.4, -33.7, -25.1], "rev-vdW-DF2": [-37.3, -26.3, -18.9], "optB88-vdW": [-33.3, -23.1, -16.2], "spread": [13.1, 10.6, 8.9]}}}, "fastest_reaction_by_r²SCAN+rVV10_at_250_C": {"equation": "Mo(CO)₆ → Mo(CO)₅* + CO*", "doubts": ["Some of these results are doubtful; see the notes after them."], "sort": "scission of its Mo–CO bond", "lengths_at_its_top_Å": {"Mo–C, parting": 2.58}, "bader_charge_of_the_gas's_atoms_at_its_end_e": -3.26, "barrier_eV": "Its top lies below the bound state that is given.", "top_eV": {"r²SCAN+rVV10": -5.6, "rev-vdW-DF2": -4.84, "optB88-vdW": -4.5, "spread": "1.10 eV (20%)"}, "reaction_energy_eV": {"r²SCAN+rVV10": -6.22, "rev-vdW-DF2": -5.41, "optB88-vdW": -5.06, "spread": "1.16 eV (19%)"}, "vibrations": "calculated and estimated", "notes_on_the_results": {"doubts": ["A constrained structure stands in for its transition state, so its rate is rough.", "Its reaction energy is that of a lower form of the product, to which no way was calculated."]}}, "log10_rate_of_the_fastest_reaction_per_site_per_second": {"r²SCAN+rVV10": [4.2, 4.2, 4.1], "rev-vdW-DF2": [4.2, 4.1, 4.1], "optB88-vdW": [4.2, 4.1, 4.1], "spread": [0.0, 0.1, 0.0]}, "notes_on_the_results": {"doubts": ["The bound molecule has a bond far longer than in the gas (Mo–C, by 27%), so it's only loosely called whole."]}}, "Si₃N₄": {"cell": "1.16 nm², 105 atoms before the gas, 1×1 k-points and 540 eV", "whole_molecule": {"held_by": "1 hydrogen bond between its O and the face's H", "shortest_distances_Å": {"its O to the face's H": 2.25}, "bader_charge_of_the_bound_molecule_e": -0.04, "binding_energy_eV": {"r²SCAN+rVV10": -0.55, "rev-vdW-DF2": -0.41, "optB88-vdW": -0.62, "HSE06-D3(BJ)": -0.67, "ωB97M-V": -0.6, "spread": "0.26 eV (47%)"}, "vibrations": "calculated", "desorption": {"log10_prefactor_per_second_at_250_C": 16.8, "log10_rate_constant_per_second": {"r²SCAN+rVV10": [11.6, 12.6, "at once"], "rev-vdW-DF2": ["at once", "at once", "at once"], "optB88-vdW": [10.7, 11.9, 12.7], "HSE06-D3(BJ)": [10.1, 11.4, 12.3], "ωB97M-V": [10.9, 12.1, 12.8]}}}, "fastest_reaction_by_r²SCAN+rVV10_at_250_C": {"equation": "Mo(CO)₆ → Mo(CO)₅* + CO", "sort": "loss of its CO to the gas", "lengths_at_its_top_Å": {"Mo–C, parting": 2.66, "Mo–N, forming": 2.89}, "barrier_eV": {"r²SCAN+rVV10": 1.09, "rev-vdW-DF2": 1.07, "optB88-vdW": 1.05, "HSE06-D3(BJ)": 1.16, "ωB97M-V": 1.17, "spread": "0.12 eV (11%)"}, "top_eV": {"r²SCAN+rVV10": 0.54, "rev-vdW-DF2": 0.66, "optB88-vdW": 0.43, "HSE06-D3(BJ)": 0.49, "ωB97M-V": 0.57, "spread": "0.23 eV (43%)"}, "reaction_energy_with_the_by_product_in_the_gas_eV": {"r²SCAN+rVV10": -0.04, "rev-vdW-DF2": 0.04, "optB88-vdW": -0.15, "HSE06-D3(BJ)": -0.2, "ωB97M-V": -0.19, "spread": "0.24 eV"}, "desorption_barrier_of_the_by_product_eV": {"r²SCAN+rVV10": 0.32, "rev-vdW-DF2": 0.29, "optB88-vdW": 0.37, "HSE06-D3(BJ)": 0.35, "ωB97M-V": 0.32, "spread": "0.08 eV (25%)"}, "vibrations": "calculated", "log10_prefactor_per_second_at_250_C": 12.6}, "log10_rate_of_the_fastest_reaction_per_site_per_second": {"r²SCAN+rVV10": [-7.6, -6.2, -5.2], "rev-vdW-DF2": [-9.0, -7.4, -6.2], "optB88-vdW": [-6.2, -5.1, -4.3], "HSE06-D3(BJ)": [-6.9, -5.7, -4.8], "ωB97M-V": [-7.9, -6.4, -5.4], "spread": [2.8, 2.3, 1.9]}, "other_reactions": [{"equation": "Mo(CO)₆ → MoC₆O₆(NH₂)*, with what it took from the face in brackets", "doubts": ["Some of these results are doubtful; see the notes after them."], "r²SCAN+rVV10": {"top_eV": 1.0, "reaction_energy_eV": -0.6}, "notes_on_the_results": {"doubts": ["Its reaction energy is that of a lower form of the product, to which no way was calculated."]}}]}}, "inhibitor_on_the_clean_surfaces": {"W(110)": {"cell": "1.13 nm², 64 atoms before the gas, 3×3 k-points and 510 eV", "whole_molecule": {"held_by": "3 bonds between its N and the face's W and 5 bonds between its C and the face's W", "shortest_distances_Å": {"its N to the face's W": 2.11, "its C to the face's W": 2.38}, "its_most_stretched_bond": "C–N, by 11%", "bader_charge_of_the_bound_molecule_e": -1.19, "binding_energy_eV": {"r²SCAN+rVV10": -2.57, "rev-vdW-DF2": -2.18, "optB88-vdW": -2.04, "spread": "0.53 eV (21%)"}, "vibrations": "calculated", "desorption": {"log10_prefactor_per_second_at_250_C": 18.7, "log10_rate_constant_per_second": {"r²SCAN+rVV10": [-11.9, -6.0, -2.1], "rev-vdW-DF2": [-7.2, -2.2, 1.2], "optB88-vdW": [-5.6, -0.9, 2.2], "spread": [6.3, 5.1, 4.3]}}}, "fastest_reaction_by_r²SCAN+rVV10_at_250_C": {"equation": "triazole → C₂H₂N₃* + H*, by C–H scission", "doubts": ["Some of these results are doubtful; see the notes after them."], "sort": "scission of one of its C–H bonds", "bader_charge_of_the_gas's_atoms_at_its_end_e": -1.47, "vibrations": "calculated", "notes_on_the_results": {"doubts": ["No barrier was found on the path to its product, so its rate is an upper limit.", "Its path starts from a shallow minimum 0.97 eV above the bound molecule in r²SCAN+rVV10, so a molecule that has settled needs at least that much."]}}, "log10_rate_of_the_fastest_reaction_per_site_per_second": {"r²SCAN+rVV10": [5.5, 5.4, 5.4], "rev-vdW-DF2": [5.5, 5.4, 5.4], "optB88-vdW": [5.5, 5.4, 5.4], "spread": [0.0, 0.0, 0.0]}, "other_reactions": [{"equation": "triazole → C₂H₃N₃*, with its ring open", "doubts": ["Some of these results are doubtful; see the notes after them."], "notes_on_the_results": {"doubts": ["Its reaction energy is that of a lower form of the product, to which no way was calculated."]}}, {"equation": "triazole → C₂H₂N₃* + H*, by N–H scission", "doubts": ["Some of these results are doubtful; see the notes after them."], "notes_on_the_results": {"doubts": ["Its reaction energy is that of a lower form of the product, to which no way was calculated."]}}]}, "Si₃N₄": {"cell": "1.16 nm², 105 atoms before the gas, 1×1 k-points and 510 eV", "whole_molecule": {"held_by": "1 hydrogen bond between its H and the face's N and 2 hydrogen bonds between its N and the face's H", "shortest_distances_Å": {"its H to the face's N": 1.88, "its N to the face's H": 2.15}, "its_most_stretched_bond": "N–H, by 3%", "bader_charge_of_the_bound_molecule_e": -0.04, "binding_energy_eV": {"r²SCAN+rVV10": -1.09, "rev-vdW-DF2": -1.03, "optB88-vdW": -1.14, "HSE06-D3(BJ)": -1.12, "ωB97M-V": -1.11, "spread": "0.11 eV (10%)"}, "vibrations": "calculated", "desorption": {"log10_prefactor_per_second_at_250_C": 17.2, "log10_rate_constant_per_second": {"r²SCAN+rVV10": [5.4, 7.7, 9.2], "rev-vdW-DF2": [6.2, 8.3, 9.7], "optB88-vdW": [4.8, 7.2, 8.8], "HSE06-D3(BJ)": [5.0, 7.3, 8.9], "ωB97M-V": [5.1, 7.5, 9.0], "spread": [1.4, 1.1, 0.9]}}}, "fastest_reaction_by_r²SCAN+rVV10_at_250_C": {"equation": "NH₂* + triazole → C₂H₂N₃* + NH₃", "doubts": ["Some of these results are doubtful; see the notes after them."], "sort": "condensation of its N–H with the face's N–H group", "lengths_at_its_top_Å": {"N–H, parting": 2.97, "H–N, forming": 1.01, "Si–N, forming": 1.86}, "barrier_eV": {"r²SCAN+rVV10": 1.41, "rev-vdW-DF2": 1.33, "optB88-vdW": 1.35, "HSE06-D3(BJ)": 1.44, "ωB97M-V": 1.42, "spread": "0.11 eV (8%)"}, "desorption_barrier_of_the_by_product_eV": {"r²SCAN+rVV10": 0.46, "rev-vdW-DF2": 0.43, "optB88-vdW": 0.48, "HSE06-D3(BJ)": 0.46, "ωB97M-V": 0.48, "spread": "0.05 eV (11%)"}, "vibrations": "calculated", "log10_prefactor_per_second_at_250_C": 12.4, "notes_on_the_results": {"doubts": ["Another proposed path, which might be lower, came to nothing in DFT."]}}, "log10_rate_of_the_fastest_reaction_per_site_per_second": {"r²SCAN+rVV10": [-2.3, -3.6, -2.9], "rev-vdW-DF2": [-3.3, -3.3, -2.7], "optB88-vdW": [-2.2, -2.4, -2.0], "HSE06-D3(BJ)": [-2.9, -3.5, -2.9], "ωB97M-V": [-2.4, -3.4, -2.8], "spread": [1.1, 1.2, 0.9]}, "other_reactions": [{"equation": "triazole → C₂H₂N₃* + H*, by N–H scission, opening one of the face's Si–N bonds", "doubts": ["Some of these results are doubtful; see the notes after them."], "notes_on_the_results": {"doubts": ["At 250 °C its product mostly falls back.", "Its top has no imaginary vibration among the atoms that were moved, so it's very flat, or needs more of the face to move.", "A path with a saddle 0.12 eV lower was passed over, for its poorer product or its other stages."]}}]}}, "inhibitor_layers": {"W(110)": {"form": "a layer of C₂H₃N₃ from triazole, held by N–W and C–W bonds (triazole → C₂H₃N₃*)", "doubts": ["Some of these results are doubtful; see the notes after them."], "molecules_in_the_cell": 4, "molecules_per_nm2": 2.7, "height_Å": 2.8, "bonds_to_the_face": {"C–W": {"for_each_molecule": 2.8, "mean_Å": 2.37}, "N–W": {"for_each_molecule": 6.0, "mean_Å": 2.14}}, "share_of_the_face_hidden_from_above": 0.72, "widest_opening_from_above_Å": 3.0, "widest_opening_with_one_missing_Å": 5.7, "energy_of_adding_the_first_eV": {"r²SCAN+rVV10": -5.58, "rev-vdW-DF2": -5.03, "optB88-vdW": -4.9, "spread": "0.68 eV (12%)"}, "notes_on_the_results": {"doubts": ["Its first molecule's energy is -5.58 eV in r²SCAN+rVV10, where the separate calculation of its reactions on the clean face gave -5.13, at another site or in another pose or cell."]}}, "Si₃N₄": {"form": "a layer of C₂H₂N₃ from triazole, held by N–Si bonds, in place of some of the face's NH₂ (triazole + NH₂* → C₂H₂N₃* + NH₃)", "molecules_in_the_cell": 4, "molecules_per_nm2": 3.4, "height_Å": 2.7, "bonds_to_the_face": {"N–Si": {"for_each_molecule": 1.0, "mean_Å": 1.78}}, "hydrogen_bonds": {"the face's N–H to its N": {"for_each_molecule": 1.2, "mean_Å": 2.07}}, "share_of_the_face_hidden_from_above": 0.63, "widest_opening_from_above_Å": 3.5, "widest_opening_with_one_missing_Å": 4.9, "face's_protons_left_in_the_cell": {"N–H": 7}, "energy_of_adding_the_first_eV": {"r²SCAN+rVV10": -0.5, "rev-vdW-DF2": -0.5, "optB88-vdW": -0.57, "HSE06-D3(BJ)": -0.56, "ωB97M-V": -0.54, "spread": "0.07 eV (14%)"}, "loss_by_heat": {"equation": "C₂H₂N₃* + H* → triazole", "doubts": ["Some of these results are doubtful; see the notes after them."], "top_eV": {"r²SCAN+rVV10": 1.73, "rev-vdW-DF2": 1.68, "optB88-vdW": 1.72, "HSE06-D3(BJ)": 1.77, "ωB97M-V": 1.8, "spread": "0.12 eV (7%)"}, "note": "In r²SCAN+rVV10 its top is crossed far faster than this, and the rate is set by the escape of what leaves.", "reaction_energy_with_the_by_product_adsorbed_eV": {"r²SCAN+rVV10": 1.72, "rev-vdW-DF2": 1.67, "optB88-vdW": 1.7, "HSE06-D3(BJ)": 1.74, "ωB97M-V": 1.73, "spread": "0.07 eV (4%)"}, "reaction_energy_with_the_by_product_in_the_gas_eV": {"r²SCAN+rVV10": 3.76, "rev-vdW-DF2": 3.52, "optB88-vdW": 3.67, "HSE06-D3(BJ)": 3.88, "ωB97M-V": 3.84, "spread": "0.36 eV (10%)"}, "vibrations": "calculated", "log10_rate_per_molecule_per_second": {"r²SCAN+rVV10": [-26.1, -17.7, -12.0], "rev-vdW-DF2": [-23.2, -15.4, -10.1], "optB88-vdW": [-24.9, -16.8, -11.3], "HSE06-D3(BJ)": [-27.4, -18.8, -13.0], "ωB97M-V": [-27.0, -18.4, -12.7], "spread": [4.2, 3.4, 2.9]}, "notes_on_the_results": {"doubts": ["A stretch of its way has no located saddle, and a higher one may lie there.", "The layer is crowded, in that its weakest molecule gains 0.5 eV less than a lone one in r²SCAN+rVV10. Any one molecule's loss can relieve that, so a fast loss may only thin the layer."]}}, "loss_by_H₂": {"equation": "C₂H₂N₃* + H₂ → triazole + H*", "doubts": ["Some of these results are doubtful; see the notes after them."], "top_eV": {"r²SCAN+rVV10": 3.04, "rev-vdW-DF2": 2.78, "optB88-vdW": 2.8, "HSE06-D3(BJ)": 3.08, "ωB97M-V": 3.21, "spread": "0.43 eV (14%)"}, "reaction_energy_with_the_by_product_in_the_gas_eV": {"r²SCAN+rVV10": 0.89, "rev-vdW-DF2": 0.81, "optB88-vdW": 0.95, "HSE06-D3(BJ)": 0.88, "ωB97M-V": 0.93, "spread": "0.14 eV (16%)"}, "vibrations": "calculated", "log10_rate_per_molecule_per_second": {"r²SCAN+rVV10": [-30.3, -23.5, -18.8], "rev-vdW-DF2": [-27.2, -21.0, -16.7], "optB88-vdW": [-27.5, -21.2, -16.9], "HSE06-D3(BJ)": [-30.8, -23.9, -19.2], "ωB97M-V": [-32.4, -25.1, -20.2], "spread": [5.2, 4.1, 3.5]}, "notes_on_the_results": {"doubts": ["The layer is crowded, in that its weakest molecule gains 0.5 eV less than a lone one in r²SCAN+rVV10. Any one molecule's loss can relieve that, so a fast loss may only thin the layer."]}}, "notes_on_the_results": {"doubts": ["By r²SCAN+rVV10 this form wouldn't be taken up in 100 s at 100 Pa and then stay for a second, between 100 and 300 °C, so the layer may not form."]}}}, "precursor_on_a_full_layer": {"W(110)": {"cell": "1.48 nm², with 116 atoms in the slab and its layer, 2×2 k-points and a cutoff of 540 eV", "whole_molecule": {"held_by": "bonding of its O to the face's W", "shortest_distances_Å": {"its O to the face's W": 2.22}, "height_of_its_Mo_above_the_undisturbed_layer's_highest_heavy_atom_Å": 3.1, "bader_charge_of_the_bound_molecule_e": -0.19, "binding_energy_eV": {"r²SCAN+rVV10": -0.79, "rev-vdW-DF2": -0.66, "optB88-vdW": -0.85, "spread": "0.19 eV (24%)"}, "vibrations": "estimated", "desorption": {"log10_prefactor_per_second_at_250_C": 17.0, "log10_rate_constant_per_second": {"r²SCAN+rVV10": [8.0, 9.7, 10.9], "rev-vdW-DF2": [9.5, 11.0, 11.9], "optB88-vdW": [7.2, 9.1, 10.4], "spread": [2.3, 1.9, 1.5]}}}, "fastest_reaction_by_r²SCAN+rVV10_at_250_C": {"equation": "[C₂H₃N₃]* + Mo(CO)₆ → [C₂H₃N₃]Mo(CO)₅* + CO, where the inhibitor's group is in square brackets", "doubts": ["Some of these results are doubtful; see the notes after them."], "sort": "an attack at a lone pair of the inhibitor's N", "reaction_energy_with_the_by_product_in_the_gas_eV": {"r²SCAN+rVV10": 0.04, "rev-vdW-DF2": 0.1, "optB88-vdW": -0.17, "spread": "0.27 eV"}, "desorption_barrier_of_the_by_product_eV": {"r²SCAN+rVV10": 1.81, "rev-vdW-DF2": 1.66, "optB88-vdW": 1.58, "spread": "0.23 eV (13%)"}, "vibrations": "estimated", "notes_on_the_results": {"doubts": ["No barrier was found on the path to its product. By r²SCAN+rVV10 at 250 °C its product mostly falls back, so its rate rests on the assumed further step, and would be higher if that is quicker.", "That nothing hinders its way from the gas is the learned potential's finding alone."]}}, "log10_rate_of_the_fastest_reaction_per_site_per_second": {"r²SCAN+rVV10": [4.2, 3.2, 2.2], "rev-vdW-DF2": [4.1, 1.8, 1.7], "optB88-vdW": [4.2, 3.9, 3.7], "spread": [0.1, 2.1, 2.0]}, "other_reactions": [{"equation": "Mo(CO)₆ → Mo(CO)₅* + CO*", "doubts": ["Some of these results are doubtful; see the notes after them."], "r²SCAN+rVV10": {"top_eV": -0.99, "reaction_energy_eV": -1.71}, "notes_on_the_results": {"doubts": ["At 250 °C its product mostly falls back.", "Its saddle wasn't followed down to the reactants and the products."]}}]}, "Si₃N₄": {"note": "These take the layer as given, though r²SCAN+rVV10 doesn't show it to stay at 150 or 250 or 350 °C.", "cell": "1.16 nm², with 121 atoms in the slab and its layer, 1×1 k-points and a cutoff of 540 eV", "whole_molecule": {"held_by": "no bond or hydrogen bond, going by distances", "shortest_distances_Å": {"its O to the face's Si": 3.15}, "height_of_its_Mo_above_the_undisturbed_layer's_highest_heavy_atom_Å": 1.5, "bader_charge_of_the_bound_molecule_e": -0.03, "binding_energy_eV": {"r²SCAN+rVV10": -0.66, "rev-vdW-DF2": -0.53, "optB88-vdW": -0.8, "HSE06-D3(BJ)": -0.68, "ωB97M-V": -0.75, "spread": "0.27 eV (41%)"}, "vibrations": "estimated", "desorption": {"log10_prefactor_per_second_at_250_C": 16.4, "log10_rate_constant_per_second": {"r²SCAN+rVV10": [9.9, 11.1, 12.0], "rev-vdW-DF2": [11.4, 12.4, 13.0], "optB88-vdW": [8.2, 9.8, 10.9], "HSE06-D3(BJ)": [9.6, 11.0, 11.8], "ωB97M-V": [8.8, 10.3, 11.3], "spread": [3.2, 2.6, 2.1]}}}, "fastest_reaction_by_r²SCAN+rVV10_at_250_C": {"equation": "[C₂H₂N₃]* + Mo(CO)₆ → [C₂H₂N₃]Mo(CO)₅* + CO, where the inhibitor's group is in square brackets", "sort": "an attack at a lone pair of the inhibitor's N", "lengths_at_its_top_Å": {"Mo–C, parting": 2.85, "Mo–N, forming": 2.85}, "barrier_eV": {"r²SCAN+rVV10": 1.3, "rev-vdW-DF2": 1.3, "optB88-vdW": 1.27, "HSE06-D3(BJ)": 1.31, "ωB97M-V": 1.28, "spread": "0.04 eV (3%)"}, "top_eV": {"r²SCAN+rVV10": 0.64, "rev-vdW-DF2": 0.76, "optB88-vdW": 0.47, "HSE06-D3(BJ)": 0.63, "ωB97M-V": 0.53, "spread": "0.29 eV (45%)"}, "reaction_energy_with_the_by_product_in_the_gas_eV": {"r²SCAN+rVV10": 0.15, "rev-vdW-DF2": 0.24, "optB88-vdW": 0.0, "HSE06-D3(BJ)": 0.08, "ωB97M-V": -0.03, "spread": "0.27 eV (180%)"}, "desorption_barrier_of_the_by_product_eV": {"r²SCAN+rVV10": 0.18, "rev-vdW-DF2": 0.16, "optB88-vdW": 0.23, "HSE06-D3(BJ)": 0.19, "ωB97M-V": 0.2, "spread": "0.07 eV (39%)"}, "vibrations": "calculated and estimated", "log10_prefactor_per_second_at_250_C": 13.0}, "log10_rate_of_the_fastest_reaction_per_site_per_second": {"r²SCAN+rVV10": [-7.9, -6.3, -5.2], "rev-vdW-DF2": [-9.4, -7.6, -6.2], "optB88-vdW": [-5.9, -4.7, -3.9], "HSE06-D3(BJ)": [-7.8, -6.2, -5.1], "ωB97M-V": [-6.6, -5.3, -4.3], "spread": [3.5, 2.9, 2.3]}, "other_reactions": [{"equation": "Mo(CO)₆ → Mo(CO)₅* + CO", "r²SCAN+rVV10": {"top_eV": 1.07, "reaction_energy_with_the_by_product_in_the_gas_eV": 0.96}}, {"equation": "Mo(CO)₆ → MoC₆O₆(NH₂)*, with what it took from the face in brackets", "r²SCAN+rVV10": {"top_eV": 1.29, "reaction_energy_eV": -0.41}}]}}, "precursor_on_a_layer_with_one_molecule_missing": {"W(110)": {"cell": "1.48 nm², with 108 atoms in the slab and its layer, 2×2 k-points and a cutoff of 540 eV", "not_searched": ["No further reaction was searched, since in the learned potential the precursor reacts freely with the face itself."], "whole_molecule": {"held_by": "bonding of its C to the face's W, bonding of its O to the face's W and bonding of its Mo to the face's W", "shortest_distances_Å": {"its C to the face's W": 2.04}, "height_of_its_Mo_above_the_undisturbed_layer's_highest_heavy_atom_Å": 0.3, "bader_charge_of_the_bound_molecule_e": -2.79, "binding_energy_eV": {"r²SCAN+rVV10": -5.17, "rev-vdW-DF2": -4.53, "optB88-vdW": -4.31, "spread": "0.86 eV (17%)"}, "vibrations": "estimated", "desorption": {"log10_prefactor_per_second_at_250_C": 19.6, "log10_rate_constant_per_second": {"r²SCAN+rVV10": [-41.4, -29.8, -21.9], "rev-vdW-DF2": [-33.8, -23.6, -16.7], "optB88-vdW": [-31.2, -21.5, -14.9], "spread": [10.2, 8.3, 7.0]}}}, "fastest_reaction_by_r²SCAN+rVV10_at_250_C": {"equation": "Mo(CO)₆ → Mo(CO)₅* + CO*", "doubts": ["Some of these results are doubtful; see the notes after them."], "sort": "scission of its Mo–CO bond", "lengths_at_its_top_Å": {"Mo–C, parting": 3.07}, "barrier_eV": {"r²SCAN+rVV10": 0.66, "rev-vdW-DF2": 0.71, "optB88-vdW": 0.68, "spread": "0.05 eV (8%)"}, "top_eV": {"r²SCAN+rVV10": -4.51, "rev-vdW-DF2": -3.82, "optB88-vdW": -3.63, "spread": "0.88 eV (20%)"}, "reaction_energy_eV": {"r²SCAN+rVV10": -4.6, "rev-vdW-DF2": -3.89, "optB88-vdW": -3.71, "spread": "0.89 eV (19%)"}, "vibrations": "estimated", "log10_prefactor_per_second_at_250_C": 13.0, "notes_on_the_results": {"doubts": ["By r²SCAN+rVV10 at 250 °C its product mostly falls back, so its rate rests on the assumed further step, and would be higher if that is quicker, as when its parts move apart on the metal or one of them desorbs.", "Its saddle wasn't followed down to the reactants and the products."]}}, "other_reactions": [{"equation": "Mo(CO)₆ → its products* (Mo–C parted)", "doubts": ["Some of these results are doubtful; see the notes after them."], "r²SCAN+rVV10": {"reaction_energy_eV": -2.4}, "notes_on_the_results": {"doubts": ["No barrier was found.", "At 250 °C its product mostly falls back.", "That nothing hinders its way from the gas is the learned potential's finding alone."]}}]}, "Si₃N₄": {"note": "These take the layer as given, though r²SCAN+rVV10 doesn't show it to stay at 150 or 250 or 350 °C.", "cell": "1.16 nm², with 117 atoms in the slab and its layer, 1×1 k-points and a cutoff of 540 eV", "whole_molecule": {"held_by": "no bond or hydrogen bond, going by distances", "shortest_distances_Å": {"its O to the face's H": 2.37}, "height_of_its_Mo_above_the_undisturbed_layer's_highest_heavy_atom_Å": 1.2, "bader_charge_of_the_bound_molecule_e": -0.03, "binding_energy_eV": {"r²SCAN+rVV10": -0.72, "rev-vdW-DF2": -0.61, "optB88-vdW": -0.87, "HSE06-D3(BJ)": -0.78, "ωB97M-V": -0.79, "spread": "0.26 eV (36%)"}, "vibrations": "estimated", "desorption": {"log10_prefactor_per_second_at_250_C": 16.4, "log10_rate_constant_per_second": {"r²SCAN+rVV10": [9.2, 10.6, 11.5], "rev-vdW-DF2": [10.5, 11.6, 12.4], "optB88-vdW": [7.4, 9.1, 10.3], "HSE06-D3(BJ)": [8.5, 10.0, 11.0], "ωB97M-V": [8.3, 9.9, 10.9], "spread": [3.1, 2.5, 2.1]}}}, "fastest_reaction_by_r²SCAN+rVV10_at_250_C": {"equation": "[C₂H₂N₃]* + Mo(CO)₆ → [C₂H₂N₃]Mo(CO)₅* + CO, where the inhibitor's group is in square brackets", "sort": "an attack at a lone pair of the inhibitor's N", "lengths_at_its_top_Å": {"Mo–C, parting": 2.87, "Mo–N, forming": 2.94}, "barrier_eV": {"r²SCAN+rVV10": 1.33, "rev-vdW-DF2": 1.35, "optB88-vdW": 1.33, "HSE06-D3(BJ)": 1.39, "ωB97M-V": 1.27, "spread": "0.12 eV (9%)"}, "top_eV": {"r²SCAN+rVV10": 0.61, "rev-vdW-DF2": 0.74, "optB88-vdW": 0.45, "HSE06-D3(BJ)": 0.61, "ωB97M-V": 0.48, "spread": "0.29 eV (48%)"}, "reaction_energy_with_the_by_product_in_the_gas_eV": {"r²SCAN+rVV10": 0.05, "rev-vdW-DF2": 0.14, "optB88-vdW": -0.08, "HSE06-D3(BJ)": 0.01, "ωB97M-V": -0.12, "spread": "0.26 eV"}, "desorption_barrier_of_the_by_product_eV": {"r²SCAN+rVV10": 0.28, "rev-vdW-DF2": 0.26, "optB88-vdW": 0.35, "HSE06-D3(BJ)": 0.29, "ωB97M-V": 0.3, "spread": "0.09 eV (32%)"}, "vibrations": "calculated and estimated", "log10_prefactor_per_second_at_250_C": 12.9}, "other_reactions": [{"equation": "Mo(CO)₆ → Mo(CO)₅* + CO", "r²SCAN+rVV10": {"top_eV": 0.91, "reaction_energy_with_the_by_product_in_the_gas_eV": 0.38}}, {"equation": "Mo(CO)₆ → MoC₆O₆(NH₂)*, with what it took from the face in brackets", "r²SCAN+rVV10": {"top_eV": 1.33, "reaction_energy_eV": -0.42}}]}}, "comparison": {"about": "These are calculated steps on ideal slabs, and no forecast of whether or where a film grows, even where the methods agree. A rule that we built on such steps called 22 of 50 published cases of selective deposition rightly (44%), where always saying “no selectivity” gets 25. What follows comes from the same states as the rates above. The precursor's uptake is how often an empty site gains it for at least a second. Where the bound molecule stays that long, every collision is assumed to count, less any that a calculated saddle before that state turns back. Otherwise it's the collisions times the chance of its likeliest reaction that leaves its central atom there. It has a range where a product can fall back or carry that atom off, or where the whole molecule, if it ignored its neighbours, would fill most sites but leaves within a second, as the further step that uses that state up takes a second or no time. Where r²SCAN+rVV10 has a by-product leave within that second, its calculated exit is the further step, and gives no range. By our own criterion the inhibitor stays where a lone molecule takes the layer's form within 100 s at 100 Pa, and then can't return to the gas within a second. A form that loses an H to a metal, or an acidic one to a bare metallic nitride's N or a metal's adsorbed O (whose hop to the metal is assumed), stays instead unless it's over 0.2 eV uphill in free energy, with that H adsorbed or gone as H₂ at 0.1 Pa, and always where we lack the H's energy. The layer is then taken to be complete, unless heat removes one of its molecules, or takes one over the top of a scission on a metal (other than a β hydrogen's), within a second, which may only thin it, and the precursor then has no rate. Nor has it where a form that wouldn't last crosses such a top, or loses one of two fragments other than H, sooner than it returns to the gas. Otherwise, where no form stays the surface is taken to be clean, though a few molecules may still break there, and where only another form does, whose layer wasn't calculated, the precursor has no rate. A layer is full by our own cut-off on what a further molecule gains, and a missing molecule's site is as it was before the inhibitor came. Further bonds, cross-links and reactions of a molecule's leftover ligands are left out, and only a few sorts of loss were searched. A form that has given off a by-product is assumed not to return, though on a hydroxylated oxide it might, by taking a neighbouring OH's proton.", "the_inhibitor's_fate": {"W(110)": {"note": "These leave out its decomposition, which has no calculated rate.", "r²SCAN+rVV10": ["stays unless it decomposes", "stays unless it decomposes", "stays unless it decomposes"], "rev-vdW-DF2": ["stays unless it decomposes", "stays unless it decomposes", "stays unless it decomposes"], "optB88-vdW": ["stays unless it decomposes", "stays unless it decomposes", "stays unless it decomposes"]}, "Si₃N₄": {"r²SCAN+rVV10": ["reacts too slowly to stay", "reacts too slowly to stay", "reacts too slowly to stay"], "rev-vdW-DF2": ["reacts too slowly to stay", "reacts too slowly to stay", "reacts too slowly to stay"], "optB88-vdW": ["reacts too slowly to stay", "reacts too slowly to stay", "stays"], "HSE06-D3(BJ)": ["reacts too slowly to stay", "reacts too slowly to stay", "reacts too slowly to stay"], "ωB97M-V": ["reacts too slowly to stay", "reacts too slowly to stay", "reacts too slowly to stay"]}}, "log10_of_the_precursor's_uptake_on_W(110)_over_that_on_Si₃N₄": {"without the inhibitor": {"r²SCAN+rVV10": [11.8, 10.3, 9.3], "rev-vdW-DF2": [13.2, 11.5, 10.3], "optB88-vdW": [10.4, 9.2, 8.4], "spread": [2.8, 2.3, 1.9]}}, "at_250_C": {"the inhibitor": "By r²SCAN+rVV10, on W(110) the inhibitor stays unless it decomposes, and on Si₃N₄ it reacts too slowly to stay. On W(110) the layer's form comes from scission of its N–N bond, but a lone molecule mostly reacts by scission of one of its C–H bonds, from which no way to that form was calculated. On W(110) one more molecule would still lower the free energy, by about 1.8 eV, so a real layer is probably denser, and may block better. On W(110) no rate is given for the layer's loss by heat or H₂. On Si₃N₄ the inhibitor would react in about 10^3.6 s, so a longer dose or a slightly lower barrier would leave some of it.", "without the inhibitor": "By r²SCAN+rVV10, on W(110) the precursor binds by 5.5 eV and stays, and is assumed to be taken up at every collision, which is an upper limit, as any barrier on its way in is left out. On W(110) its bound state already has a bond far longer than in the gas, and so is partly reacted. On Si₃N₄ the precursor is taken up by reacting (Mo(CO)₆ → Mo(CO)₅* + CO), at about 10^-6 s⁻¹. Its calculated uptake is at least tenfold faster on W(110) by all 3 methods."}}, "run_times": {"about": "Measured hours of all the calculations that this pair draws on, most of which other records share. A card is a GPU.", "programs": ["dft", "dft", "PET-MAD-S 1.6.0", "dft-python", "simple-dftd3 1.7"], "r²SCAN+rVV10": {"core_hours": 1230.31}, "rev-vdW-DF2": {"core_hours": 124.46}, "optB88-vdW": {"core_hours": 110.44}, "HSE06-D3(BJ)": {"core_hours": 47.36, "card_hours": 0.05}, "ωB97M-V": {"core_hours": 147.71, "card_hours": 0.09}, "searches, and other runs": {"core_hours": 452.01, "card_hours": 0.29}}}